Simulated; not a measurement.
{"formula": "Hf4AuGaC2", "space_group": "P-6m2", "property": "relaxed structure and formation energy", "method": {"name": "r²SCAN", "program": "dft", "known_error": "On alloys and other crystals with few anions or none in our tests, it missed measured formation enthalpies by 0.05 eV per atom and volumes by 1.5% on average. Its competing phases and elements may have used any of our builds. Put on one zero, their energies agreed within 0.13 meV per atom in nine of ten, but about one magnetic run in fifty ended in another state."}, "notes": ["A learned potential took the relaxation's first steps, and DFT finished it. No distortion of lower symmetry was looked for, except any that an order of spins or orbitals brings, so the crystal may be unstable against one.", "The values with spin–orbit coupling rest on a further run, with no atom moved. All the others leave it out.", "The hull is built from a list of measured and predicted phases of these elements, in the same method. Most of those were relaxed by a learned potential and then loosely by DFT, which in a few left the potential's cell as it was.", "In our tests the cohesive energies of 22 transition metals missed by 0.4 eV per atom on average, and a compound carries its elements' errors in proportion.", "The states at the Fermi level are averaged over about 0.1 eV.", "A label such as Hf1 counts that element's sites, in the structure's order.", "Our list of phases has no other structure of this formula, so none was compared."], "structure": {"cell": {"a": 3.279, "c": 13.985}, "sites": [["Hf", "2g", 0, 0, 0.3408], ["Hf", "2h", "1/3", "2/3", 0.1598], ["Au", "1a", 0, 0, 0], ["Ga", "1d", "1/3", "2/3", 0.5], ["C", "2i", "2/3", "1/3", 0.2519]], "relaxed_in": "r²SCAN", "before_relaxation": {"source": "a calculated one from the Open Quantum Materials Database", "space_group": "P-6m2", "cell": {"a": 3.285, "c": 14.093}, "sites": [["Hf", "2g", 0, 0, 0.3402], ["Hf", "2h", "1/3", "2/3", 0.1608], ["Au", "1a", 0, 0, 0], ["Ga", "1d", "1/3", "2/3", 0.5], ["C", "2i", "2/3", "1/3", 0.2519]]}}, "values": {"formation_energy_eV_per_atom": -0.81, "energy_above_hull_meV_per_atom": 51, "cohesive_energy_eV_per_atom": 6.68, "band_gap_eV": 0.0, "states_at_fermi_level_per_eV_per_atom": 0.57, "unenhanced_sommerfeld_coefficient_mJ_per_K2_per_mol_of_atoms": 1.35, "density_g_per_cm3": 12.81, "volume_Å3_per_atom": 16.28, "magnetic_order": "none", "formation_energy_with_spin_orbit_eV_per_atom": -0.819, "band_gap_with_spin_orbit_eV": 0.0, "states_at_fermi_level_with_spin_orbit_per_eV_per_atom": 0.55, "dimensions_of_bonding": 3, "is_polar": false, "nearest_neighbours_Å": {"Hf–C": 2.26, "Hf–Ga": 2.92, "Hf–Au": 2.93}, "neighbours": {"Hf1": "3 C at 2.26 Å, 3 Ga at 2.92 Å and 9 Hf (3 at 3.16 and 6 at 3.28 Å)", "Hf2": "3 C at 2.29 Å, 3 Au at 2.93 Å and 9 Hf (3 at 3.16 and 6 at 3.28 Å)", "Au": "6 Hf at 2.93 Å and 6 Au at 3.28 Å [anticuboctahedron]", "Ga": "6 Hf at 2.92 Å and 6 Ga at 3.28 Å [anticuboctahedron]", "C": "6 Hf (3 at 2.26 and 3 at 2.29 Å) [CHf₆ octahedron]"}, "lowest_mixture_of_other_formulas": [{"formula": "Hf3GaC2", "space_group": "P6_3/mmc", "share_of_atoms": 0.75, "formation_energy_eV_per_atom": -0.954, "structure_is_from": "Alexandria"}, {"formula": "HfAu", "space_group": "P4/nmm", "share_of_atoms": 0.25, "formation_energy_eV_per_atom": -0.584, "structure_is_from": "the Materials Project"}], "energy_above_that_mixture_meV_per_atom": 51}, "notes_on_the_results": {"notes": ["Through its 3 C, each Hf shares edges with 3 Hf, and corners with 9 Hf (Hf–C–Hf 91 to 179°). That count leaves out Au and Ga.", "The formation energy is relative to hcp Hf, fcc Au, α-Ga and graphite.", "No lower state came from starting with parallel spins. The relaxation ended with a net 0.17 μB in its cell of 8 atoms, which counts as only a trace, so the final run had no spin."]}, "run_times": {"relaxation_and_ground_state": ["The learned potential PET-MAD, first guess at the structure, which DFT may not use (8 atoms): 11 s on 4 vCPUs (AMD EPYC).", "r²SCAN single point, 5 runs (8 atoms): from 13 s (98 k-points, spin-polarised) to 27 s (363 k-points, spin-polarised, light settings) on 4 vCPUs (AMD EPYC), summing to 98 s.", "r²SCAN relaxation, 2 runs (8 atoms): 15 s (363 k-points, spin-polarised, 5 steps) and 17 s (900 k-points, 4 steps) on 16 vCPUs (AMD EPYC).", "r²SCAN single point with band energies (8 atoms, 432 k-points, bands at 150 k-points): 32 s on 4 vCPUs (AMD EPYC).", "r²SCAN single point with density of states (8 atoms, 243 k-points, 1,944-point k-mesh for the density of states): 28 s on 4 vCPUs (AMD EPYC).", "r²SCAN+SOC single point with density of states (8 atoms, 243 k-points, 1,944-point k-mesh for the density of states): 29 s on 16 vCPUs (AMD EPYC).", "Together these used 28 vCPU-minutes."]}}